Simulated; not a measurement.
{"formula": "InSiTe3", "space_group": "C2/m", "property": "point defect", "of": {"defect": "N on Te's site", "site": ["Te", "8j", 0.2449, 0.1696, 0.7413]}, "method": {"name": "r²SCAN+rVV10 supercell at one k-point, searched from several starting structures in PBEsol, corrected for its size, and set against HSE06's band edges", "program": "VASP 6.6.1, with our DFT code for the band edges and the permittivity, and pydefect 0.10.1 for the correction", "known_error": "Twenty-four acceptors' levels were 0.26 eV from measured ones on average, and mostly too deep; formation energies were 0.5 eV off for Schottky and Frenkel pairs, nearly all in halides, and a like calculation of neutral oxygen vacancies was 0.8 eV off."}, "notes": ["Charges from +1 to −1 were calculated, in a supercell of 50 atoms whose images lie 11.9 Å apart. There, at one mean-value k-point, away from Γ, VASP relaxed eleven defect structures with PBEsol, and then, with r²SCAN+rVV10, the best at each charge that the defect held. A relaxation stops, often at its first step in the second functional, once it is predicted to gain under 4 meV more in the first or 8 meV in the second, and that gain is counted. One that runs out of steps may have up to 50 meV left. The size correction (after Kumagai and Oba) uses a static permittivity of 8 to 20 by axis. Of two sites it is on the one that is lowest at a charge of −1, by 0.02 eV in PBEsol. Its other charges were started only there, and on another site its levels may differ.", "N₂ is taken as no richer than at 1000 K and 1 bar, and all else is at 0 K.", "Only the nearest neighbours are listed, so longer bonds may be left out.", "The remaining notes are on the crystal's structure and ground state.", "Without spin–orbit coupling, a narrow gap in r²SCAN+rVV10 of a compound of Sb, Te, Hg or Tl can be too wide as well as too narrow.", "With spin–orbit coupling a gap in r²SCAN+rVV10 is usually too narrow, so it needn't be nearer the real one than the gap without."], "values": {"host_band_gap_eV": 1.1, "stable_charges": [1, -1], "transition_levels": [{"charges": "+1/-1", "above_valence_band_eV": 0.65, "below_conduction_band_eV": 0.44}], "formation_energy_with_fermi_level_at_valence_band_top_eV": {"+1": 2.89, "-1": 4.2}, "formation_energy_with_fermi_level_in_mid_gap_eV": 3.44, "growth_for_these_energies": {"favours_the_defect": "most", "chemical_potentials_from_elements_at_0_K_eV": {"N": -2.05, "Te": -0.01}, "in_equilibrium_with": ["solid In₂Te₃ from our own calculations", "solid In₂Te₅ from the Materials Project", "solid Si₃N₄ from the Materials Project"]}}, "structure": {"cell": {"a": 7.067, "b": 12.245, "c": 7.675, "beta": 107.58}, "sites": [["In", "4g", 0, 0.1669, 0], ["Si", "4i", 0.4477, 0, 0.8418], ["Te", "4i", 0.2461, 0, 0.2591], ["Te", "8j", 0.2449, 0.1696, 0.7413]], "relaxed_in": "r²SCAN+rVV10", "starting_structure": "a calculated one from the Alexandria database"}, "ground_state": {"method": "r²SCAN+rVV10", "program": "our DFT code", "energy_above_hull_meV_per_atom": 0, "magnetic_order": "none"}, "notes_on_the_results": {"notes": ["Aligned by the mean electrostatic potential, HSE06's valence-band top lies 0.20 eV below r²SCAN+rVV10's, and its conduction-band bottom 0.13 eV above r²SCAN+rVV10's, whose gap is 0.77 eV with the supercell's settings. These values leave out spin–orbit coupling, which narrows the ground state's gap by 0.14 eV. Unless it is said below, a deep level stays put while those edges move, so its depth changes by that edge's shift.", "The level (+1/−1) takes more than one electron at once (negative U), and there the charge 0 lies 0.42 eV higher by a hydrogen-like estimate.", "At a charge of −1, it has 1 Si at 1.70 Å and 2 In at 2.23 Å, where Te had 1 Si at 2.51 Å and 2 In at 3.00 Å, and lies 0.8 Å off the site. At a charge of +1, it has 2 Si at 1.64 to 1.68 Å, where Te had 1 Si at 2.51 Å and 2 In at 3.00 Å (of which 2 In are now 3.63 to 3.69 Å away), and lies 1.8 Å off the site."]}, "run_times": {"this_property": ["Our DFT code, r²SCAN single point, 2 runs (10 atoms): 6 s (30 k-points) and 16 s (135 k-points) on 4 vCPUs (AMD EPYC).", "Our DFT code, r²SCAN single point with band energies (10 atoms, 80 k-points, bands at 131 k-points): 10 s on 16 vCPUs (AMD EPYC).", "Our DFT code, r²SCAN single point with band energies, 2 runs (10 atoms, 80 k-points): 12 s (bands at 35 k-points) and 12 s (bands at 30 k-points) on 4 vCPUs (AMD EPYC).", "Our DFT code, HSE06 single point with band energies (10 atoms, 48 k-points, bands at 5 k-points): 2.3 min on 16 vCPUs (AMD EPYC).", "Our DFT code, r²SCAN single point with band energies (10 atoms, 4×4×4 k-mesh, bands at 4 k-points): 12 s on 4 vCPUs (AMD EPYC).", "Our DFT code, r²SCAN DFPT Γ-point phonons, permittivity and Born charges with their ground state (10 atoms, 80 k-points, 7×7×7 k-mesh for the density and further k-points of its own for the field's response): 2.3 min on 16 vCPUs (AMD EPYC).", "pydefect, finite-size charge corrections, 10 runs: 2 to 3 s each on 4 vCPUs (AMD EPYC), summing to 22 s.", "Its runs, timed or not, include those on the perfect crystal, and any on an element, but not those behind its hull of competing phases."]}}